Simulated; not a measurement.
{"formula": "Sr4YMg5", "space_group": "P4/mmm", "property": "electric field gradients and quadrupole couplings", "method": {"name": "r²SCAN", "program": "dft", "known_error": "In our tests on 74 crystals, none a known magnet or with a U, 83 quadrupole couplings lay typically 10% from the measured ones, but small ones can be far off, and in four salts with nearly degenerate d orbitals Fe's Mössbauer splittings were mostly 1.6 to 3 times too large."}, "notes": ["The gradients are for atoms at rest. Vzz is the tensor's principal value of largest size. A coupling is the size of eQVzz/h, for the isotope's tabulated quadrupole moment Q (Stone, IAEA, INDC(NDS)-0833, 2021). A site's number counts its element's sites in the structure's order.", "The gradients are those of the magnetic state, whose order, uneven filling of the orbitals or slight distortion can give a site a gradient or an asymmetry that the structure's symmetry forbids. Where it makes a site's atoms differ, the largest is given. An NQR line leaves out the hyperfine field of that order, which would split it."], "caution": "Some of these results are doubtful; see the notes after them.", "structure": {"cell": {"a": 4.067, "c": 21.039}, "sites": [["Sr", "2g", 0, 0, 0.1874], ["Sr", "2g", 0, 0, 0.3961], ["Y", "1a", 0, 0, 0], ["Mg", "1d", 0.5, 0.5, 0.5], ["Mg", "2h", 0.5, 0.5, 0.0808], ["Mg", "2h", 0.5, 0.5, 0.2924]], "relaxed_in": "r²SCAN", "starting_structure": "a calculated one from the Alexandria database"}, "values": {"sites": {"Sr1": {"Vzz_1e21_V_per_m2": -1.59, "asymmetry": 0.0, "isotope": "87Sr", "quadrupole_coupling_size_MHz": 11.7, "highest_NQR_line_MHz": 1.95}, "Sr2": {"Vzz_1e21_V_per_m2": -1.15, "asymmetry": 0.0, "isotope": "87Sr", "quadrupole_coupling_size_MHz": 8.47, "highest_NQR_line_MHz": 1.41}, "Y": {"Vzz_1e21_V_per_m2": 4.84, "asymmetry": 0.0}, "Mg1": {"Vzz_1e21_V_per_m2": -0.06, "asymmetry": 0.0, "Vzz_axis": "along c", "isotope": "25Mg", "quadrupole_coupling_size_MHz": 0.266, "highest_NQR_line_MHz": 0.08}, "Mg2": {"Vzz_1e21_V_per_m2": 0.04, "asymmetry": 0.0, "Vzz_axis": "along c (towards a neighbouring Mg)", "isotope": "25Mg", "quadrupole_coupling_size_MHz": 0.215, "highest_NQR_line_MHz": 0.064}, "Mg3": {"Vzz_1e21_V_per_m2": -0.12, "asymmetry": 0.0, "Vzz_axis": "along c", "isotope": "25Mg", "quadrupole_coupling_size_MHz": 0.596, "highest_NQR_line_MHz": 0.179}}}, "ground_state": {"method": "r²SCAN", "program": "dft", "energy_above_hull_meV_per_atom": 41, "magnetic_order": "ferromagnetic", "kind_of_order_is_decided_in_this_method": false}, "notes_on_the_results": {"notes": ["At Mg1, a coarser mesh of k-points changes the gradient by 33%.", "At Sr1, Sr2 and Y, a coarser mesh of k-points may change the gradient by up to a quarter, or by 0.04 × 10²¹ V/m² where it is small.", "The remaining notes are on the crystal's structure and ground state.", "The magnetic order is undecided, since a rougher run with opposed spins, which are slight within the atomic spheres, ended near or below parallel spins and wasn't followed up. DFT often gives a metal weak moments that the real one lacks, so this one's may not be real."]}, "run_times": {"this_property": ["r²SCAN single point with electric field gradients, 2 runs (10 atoms, spin-polarised): 33 s (512 k-points) and 52 s (1,176 k-points) on 16 vCPUs (AMD EPYC)."]}}